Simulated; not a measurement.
{"formula": "MnV2Te4", "space_group": "C2/m", "property": "magnetic moments under pressure", "method": {"name": "r²SCAN, from cells of slightly less and more volume with the shape and atoms relaxed, at 0 K", "program": "dft", "known_error": "In our tests of r²SCAN on three strongly magnetic metals, the net moment's fall with pressure was within 12% of the measured one in two of them, but three times too small in YFe₂, and in 29 crystals whose d ln m/d ln V was 1 or more, another meta-GGA found no magnetic order in half, and typically differed by a factor of two in the rest."}, "notes": ["r²SCAN can give V, Cr or Mn moments that are too large, or that the real metal lacks, and may then make it far too soft. In one test, on ten metals in which a third or more of the atoms were of those elements and had at least 1 μB, three bulk moduli were 24 to 43% below the measured ones, and the rest within 18%.", "The values leave out spin–orbit coupling.", "The remaining notes are on the crystal's structure and ground state.", "r²SCAN can give a metal moments that are too large, or that the real one lacks, and can choose the wrong order."], "values": {"log_moment_slope_with_log_volume": 0.28, "hydrostatic_bulk_modulus_GPa": 52.4}, "structure": {"cell": {"a": 14.534, "b": 4.002, "c": 6.786, "beta": 116.49}, "sites": [["Mn", "2a", 0, 0, 0], ["V", "4i", 0.2548, 0, 0.2969], ["Te", "4i", 0.1157, 0, 0.4587], ["Te", "4i", 0.3593, 0, 0.0189]], "relaxed_in": "r²SCAN", "starting_structure": "a calculated one from the Alexandria database"}, "ground_state": {"method": "r²SCAN", "program": "dft", "energy_above_hull_meV_per_atom": 11, "magnetic_order": "ferromagnetic"}, "notes_on_the_results": {"notes": ["With 2% less and more volume (steps of 0.02 in ln V), and the shape and atoms relaxed, in the same magnetic order, the pressure changes by +1.10 and −1.00 GPa, which is a bulk modulus of 52.4 GPa. Each 1% of volume changes a by 0.41%, b by 0.28% and c by 0.28%, and the angles too.", "The integral of the spin density's size, which is 1.50 μB per atom, changes by −0.55% when squeezed and by +0.55% when stretched, so d ln m/d ln V is 0.28. The net moment doesn't change."]}, "run_times": {"this_property": ["r²SCAN relaxation in a fixed cell, 7 runs (7 atoms, 480 k-points, spin-polarised): from 27 s (2 steps) to 50 s (5 steps) on 16 vCPUs (AMD EPYC), summing to 4.4 min."]}}